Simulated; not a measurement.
{"formula": "CaNbF6", "space_group": "C2/m", "property": "Raman spectrum", "method": {"name": "harmonic modes at Γ, from force constants by displacements in r²SCAN", "program": "The DFT code, with our own scripts for the modes and their symmetries", "known_error": "In our tests on 11 magnets with a gap, ten of them with a U, half of 62 measured Raman lines were met within 1.2%, and nine in ten within 3.8%."}, "notes": ["Only a few kinds of bond are examined in naming a mode's motion, so it may also stretch others.", "Scattering by magnons is left out.", "The remaining notes are on the crystal's structure and ground state.", "r²SCAN can choose the wrong magnetic order, or give one to a crystal that really has none."], "caution": "Some of these results are doubtful; see the notes after them.", "structure": {"cell": {"a": 10.017, "b": 6.092, "c": 5.872, "beta": 122.55}, "sites": [["Ca", "2a", 0, 0, 0], ["Nb", "2d", 0, 0.5, 0.5], ["F", "4i", 0.2665, 0, 0.2531], ["F", "8j", 0.0006, 0.2624, 0.7312]], "relaxed_in": "r²SCAN", "starting_structure": "a calculated one, made by putting other elements into a structure from the Materials Project or the Crystallography Open Database and relaxing it with the learned potential PET-OMat"}, "values": {"lines_allowed_by_symmetry": 9, "strongest_line_cm-1": null, "strongest_line_percent_of_area": null, "strongest_line_efficiency_1e-9_per_cm_per_sr": null, "total_efficiency_1e-9_per_cm_per_sr": null, "lines": [{"frequency_cm-1": 5, "symmetry": "Bg", "kinetic_energy_and_motion": "F 100%; turns NbF₆ groups"}, {"frequency_cm-1": 12, "symmetry": "Ag", "kinetic_energy_and_motion": "F 100%; turns NbF₆ groups"}, {"frequency_cm-1": 16, "symmetry": "Bg", "kinetic_energy_and_motion": "F 100%; turns NbF₆ groups"}, {"frequency_cm-1": 207, "symmetry": "Ag", "kinetic_energy_and_motion": "F 100%; bends NbF₆ groups"}, {"frequency_cm-1": 211, "symmetry": "Bg", "kinetic_energy_and_motion": "F 100%; bends NbF₆ groups"}, {"frequency_cm-1": 214, "symmetry": "Ag", "kinetic_energy_and_motion": "F 100%; bends NbF₆ groups"}, {"frequency_cm-1": 293, "symmetry": "Ag", "kinetic_energy_and_motion": "F 100%; stretches Nb–F antisymmetrically"}, {"frequency_cm-1": 293, "symmetry": "Bg", "kinetic_energy_and_motion": "F 100%; stretches Nb–F antisymmetrically"}, {"frequency_cm-1": 643, "symmetry": "Ag", "kinetic_energy_and_motion": "F 100%; stretches Nb–F symmetrically"}], "optical_modes_by_where_symmetry_allows_them": {"Raman": "5Ag + 4Bg", "infrared": "5Au + 7Bu"}}, "ground_state": {"method": "r²SCAN", "program": "dft", "energy_above_hull_meV_per_atom": 28, "magnetic_order": "ferromagnetic", "kind_of_order_is_decided_in_this_method": false}, "notes_on_the_results": {"notes": ["The lines' areas aren't calculated. The DFT code gives a magnet's only in a GGA, and in PBEsol without a U this one has no gap, or almost none.", "The lowest frequency is too near zero to tell whether the crystal would distort, since for such a vibration a real one under 20 cm⁻¹ can't be told from an imaginary one.", "In its harmonic spectrum, by frozen waves, a mode at Γ or on the zone's boundary is too soft, beside the calculation's noise, to be sure of its frequency or that it's real.", "The remaining notes are on the crystal's structure and ground state.", "The crystal's structure is within 0.1 Å of space group R-3m.", "The crystal's relaxation began in space group Fm-3m with 8 atoms in the primitive cell, and didn't keep that symmetry.", "The magnetic order is undecided, since the lowest states are too close to rank with confidence.", "The gap depends on the order: in r²SCAN and on the same k-points, another state, with opposed spins and no net moment, has a gap that is 0.07 eV wider.", "Without a U, the gap in r²SCAN of a compound with moments on an open d shell can be several times too narrow."]}, "run_times": {"this_property": ["r²SCAN finite-difference Γ-point phonons with their ground state, 2 runs (8 atoms, spin-polarised): 95 s (144 k-points) and 9.2 min (576 k-points) on 16 vCPUs.", "PBEsol single point (8 atoms, 4×4×4 k-mesh, spin-polarised): 9 s on 4 vCPUs (Intel Xeon).", "Together these used 2.9 vCPU-hours."]}}